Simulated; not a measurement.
{"formula": "C7H4AgNO2S2", "space_group": "P2_1/c", "property": "refractive index and optical absorption", "method": {"name": "r²SCAN+rVV10 by independent particles, moved to HSE06's gap, without excitons, local fields, phonons or spin–orbit coupling", "program": "dft", "known_error": "In our tests on 54 crystals with direct gaps over 1.2 eV, it missed the refractive index measured below the gap by 3% on average, while Abbe numbers were about a quarter too high, and absorption near the edge was often only half the measured."}, "notes": ["Local fields would lower the index and the absorption most for light polarised perpendicular to its layers. In our tests on four layered semiconductors, that index less the one within the layers was 0.2 to 0.6 too high, so a large birefringence may be half the real one, and a small one many times too small or of the wrong sign.", "The onsets share the error of HSE06's gap. In our tests on 80 compounds of Cu or Ag, HSE06 missed the measured gap by 0.35 eV on average, and was usually too narrow.", "The remaining notes are on the crystal's structure and ground state.", "r²SCAN+rVV10 puts Cu's and Ag's filled d levels too high, so such a compound's gap is typically 0.6 to 1.1 eV too narrow, and can close."], "values": {"refractive_index_at_long_wavelengths": 2.02, "electronic_permittivity": 4.07, "refractive_index_at_589_nm": 2.15, "refractive_index_at_589_nm_by_polarisation": {"at 33° from c": 1.81, "along b": 2.27, "at 43° from a": 2.33}, "birefringence_at_long_wavelengths": 0.402, "birefringence_at_589_nm": 0.521, "abbe_number": null, "onset_of_direct_absorption_at_1_per_μm_eV": 2.62, "onset_above_band_gap_eV": 0.04, "onset_of_direct_absorption_at_10_per_μm_eV": 2.91, "direct_absorption_at_589_nm_per_μm": 0, "efficiency_of_an_ideal_solar_cell_0.5_μm_thick_by_direct_absorption_percent": 9.7}, "structure": {"cell": {"a": 12.676, "b": 7.908, "c": 8.137, "beta": 99.71}, "sites": [["Ag", "4e", 0.0384, 0.1496, 0.0891], ["C", "4e", 0.1575, 0.672, 0.7528], ["C", "4e", 0.2458, 0.7475, 0.8712], ["C", "4e", 0.2715, 0.5831, 0.3986], ["C", "4e", 0.3108, 0.6232, 0.9567], ["C", "4e", 0.3631, 0.5434, 0.512], ["C", "4e", 0.4026, 0.6597, 0.0679], ["C", "4e", 0.4279, 0.6699, 0.5949], ["O", "4e", 0.2078, 0.1589, 0.5137], ["O", "4e", 0.3333, 0.1717, 0.3152], ["N", "4e", 0.1603, 0.5052, 0.7443], ["H", "4e", 0.2227, 0.4847, 0.3311], ["H", "4e", 0.3836, 0.088, 0.0357], ["H", "4e", 0.4539, 0.5617, 0.1308], ["H", "4e", 0.5003, 0.6374, 0.6799], ["S", "4e", 0.0609, 0.7024, 0.1452], ["S", "4e", 0.2575, 0.0748, 0.3893]], "relaxed_in": "r²SCAN+rVV10", "starting_structure": "a measured one from the Crystallography Open Database"}, "ground_state": {"method": "r²SCAN+rVV10", "program": "dft", "energy_above_hull_meV_per_atom": 299, "magnetic_order": "none"}, "notes_on_the_results": {"notes": ["Every transition is moved up by 0.77 eV, which makes the least direct gap 2.61 eV, as in HSE06. The band gap in HSE06 is 2.58 eV, and without phonons nothing is absorbed between the two.", "The transition across r²SCAN+rVV10's least direct gap, at Γ, is weak: its Kane energy 2|p|²/m is 0.21 eV, as a mean over polarisations. The first transition at that point whose mean Kane energy is 1 eV or more lies 1.78 eV higher.", "Some polarisation reaches 1 per μm at 2.61 eV, and at 2.85 eV all of them do, a spread of 0.24 eV. The first polarisation lies along b and the last at 39° from a, 90° apart.", "Up to 10 eV, the mean ε₂, smoothed by 0.1 eV, has peaks of 2.1 at 3.0 eV, 3.8 at 4.6 eV, 4.2 at 5.6 eV and 2.9 at 7.1 eV.", "The mean index rises by 0.1788 from 656 to 486 nm, for an Abbe number of 6.4, which doesn't count, since the crystal absorbs at or near those wavelengths.", "Sunlight (AM1.5G) offers 5.2 mA/cm² above the band gap of 2.58 eV, of which a film 500 nm thick on a mirror, with no reflection at its front, absorbs 4.6. With only the radiative loss of a perfect absorber with that gap, a film's efficiency would be 9.7%.", "The remaining notes are on the crystal's structure and ground state.", "Its volume ends 5% smaller than in the measured structure from which it began. The calculation leaves out thermal and zero-point expansion."]}, "run_times": {"this_property": ["HSE06 single point with band energies (68 atoms, 12 k-points, bands at 7 k-points): 45 s on 32 vCPUs (AMD EPYC).", "r²SCAN+rVV10 single point with independent-particle optics (68 atoms, 24 k-points, 12-point k-mesh for the optics, 342 bands, k·p interpolation between the k-points): 53 s on 16 vCPUs (AMD EPYC).", "r²SCAN+rVV10 single point with independent-particle optics (68 atoms, 24 k-points, 1 k-point for the optics, 92 empty bands): 49 s on 16 vCPUs (AMD EPYC).", "Together these used 51 vCPU-minutes."]}}